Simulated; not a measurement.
{"case": "B in place of Ge or Si at the interface of Ge on Si(001)", "method": "The results below are calculated by density functional theory, and not measured. Each follows the name of its functional. The learned potential PET-MAD relaxed 163 starting structures. From its lowest and displacements of the best, r²SCAN in our DFT code (PAW, 500 eV, Gaussian smearing of 0.1 eV) relaxed 20 to 0.02 eV/Å on a shifted 3×3 k-mesh, and gave the listed sites' values on 7×7. The cell keeps the clean superlattice's size. HSE06, also in our DFT code, ran on the whole cell at r²SCAN's structures. Its value is its difference from r²SCAN on 3×3, added to r²SCAN's. Taking that on 2×2 instead moves the energies and shifts that are given by up to 0.01 eV. For 3 of HSE06's sites our DFT code warned that a state with a gap or unpaired electrons might lie lower, which wasn't pursued. Band edges are the bulk crystal's in the same functional, placed in the cell by the potential at its atoms. For the lower density, only each region's lowest site, and any undistorted rival of a distorted one, were relaxed again by r²SCAN in a wider cell, with spin where they had it and values on 4×4. The meshes leave a change of under about 0.03 eV between the densities unresolved. A site has spin only where a moment is given. Nothing has spin–orbit coupling.", "check_against_measurements": "Eight partition energies, of B, P and As between Si or Ge and SiGe and of Be and Zn at junctions on GaAs and InP, were compared with values worked out from measured concentrations, after scaling to the measured alloy where that differed. r²SCAN had the preferred side right in all eight and missed them by 0.05 eV (root mean square), and HSE06 by 0.07 eV, against 0.12 eV for guessing no preference. Arsenic was tested only against Ge, and the values on Si are means over two ordered alloys, of which that with 25% Ge gave P no preference. No measurement tested the segregation energies to the interface itself, the shifts, the offsets, any interstitial, any other dopant or host, or any other sort of junction.", "numerical_checks": "In 13 cases at such junctions, r²SCAN single points in VASP came within 0.02 eV of our DFT code's for one segregation energy each and any shift, and a finer k-mesh moved those by up to 0.02 eV. A longer search found no lower site for that energy. In eight more, with Li, Na, Cu, Br, Tl, Pb, Sc and Cd, r²SCAN in VASP came within 0.03 eV.", "limits": "This is one ordered interface at 0 K, with one dopant atom in each cell. It has no steps, dislocations, vacancies, clusters or second phases, which can dominate a real sample, and nothing tests whether so much of the dopant would dissolve.", "interface": "Calculated figures here are r²SCAN's, unless another method is named. The cell is a coherent (001) superlattice of 27 Å of Si and 29 Å of Ge, in the diamond structure, at r²SCAN's lattice constant of Si (a = 5.444 Å). The Ge is compressed by 4.1% in the plane. In r²SCAN the clean cell has a gap of only 0.17 eV on a k-mesh through Γ, so a small shift of the bands can move charge between the layers. The atoms and the period were relaxed in r²SCAN from the ideal lattice's sites. No intermixed or stepped interface was tried, and there are no dislocations.", "definitions": "The segregation energy is that of the cell with B on the lowest site found at the interface, less that with it on the lowest found in one side's interior, both in place of Ge or Si. It is negative where the dopant prefers the interface, which reaches from about 3.6 Å under the boundary to 2.9 Å over it. The boundary is the height at which Si, below, meets Ge. The energies in sites count from that lowest site at the interface. Every cell is neutral and has one dopant, so in an interior too the dopants form a sheet. Its carriers can pass to the other side, 1 to 2 nm away, so that reference isn't a bulk crystal's at a set Fermi level. The shift is the rise that the dopant gives to the bands of Ge against those of Si, from the electrostatic potential at each side's deep atoms, followed along its slope to the boundary. Only one of the cell's two interfaces is doped. An offset is the edge of Ge less that of Si. B was also tried as an interstitial, with DFT only where the potential put that near the lowest. Sites that replace different atoms are compared at the chemical potentials that the crystals Si and Ge set.", "dopant_density_in_1e14_per_cm2": 1.69, "segregation_energy_eV": {"from the interior of Si": {"r2SCAN": -0.35, "HSE06": -0.39}, "from the interior of Ge": {"r2SCAN": 0.11, "HSE06": 0.13}}, "band_offset_shift_eV": {"r2SCAN": null, "HSE06": null}, "lowest_site_at_the_interface": {"relaxed_in": "r2SCAN", "place": "the first atomic layer of Ge", "sort": "in place of Ge", "height_over_the_boundary_A": 0.7, "neighbours": "2 Si at 2.08 Å and 2 Ge at 2.13 Å", "replaces_atom": 81}, "partition_energy_eV": {"inside Ge less inside Si": {"r2SCAN": -0.46, "HSE06": -0.52}}, "band_offsets_eV": {"r2SCAN": {"clean": {"valence": 0.81, "conduction": 0.32}}, "HSE06": {"clean": {"valence": 0.87, "conduction": 0.27}}}, "at_a_lower_density_in_r2SCAN": {"dopant_density_in_1e14_per_cm2": 0.84, "segregation_energy_eV": {"from the interior of Si": -0.31, "from the interior of Ge": 0.09}, "band_offset_shift_eV": null, "neighbours_at_the_interface": "2 Si at 2.07 Å and 2 Ge at 2.12 Å"}, "sites": [{"relaxed_in": "r2SCAN", "place": "the interior of Si", "sort": "in place of Si", "height_over_the_boundary_A": -14.3, "neighbours": "4 Si at 2.09 Å", "replaces_atom": 37, "counts_as_the_interface": false, "energy_eV": {"r2SCAN": 0.35, "HSE06": 0.39}}, {"relaxed_in": "r2SCAN", "place": "the sixth atomic layer of Si", "sort": "in place of Si", "height_over_the_boundary_A": -7.5, "neighbours": "4 Si at 2.09 Å", "replaces_atom": 57, "counts_as_the_interface": false, "energy_eV": {"r2SCAN": 0.3}}, {"relaxed_in": "r2SCAN", "place": "the third atomic layer of Si", "sort": "in place of Si", "height_over_the_boundary_A": -3.4, "neighbours": "4 Si at 2.09 Å", "replaces_atom": 69, "counts_as_the_interface": true, "energy_eV": {"r2SCAN": 0.18}, "band_offset_shift_eV": {"r2SCAN": null}}, {"relaxed_in": "r2SCAN", "place": "the second atomic layer of Si", "sort": "in place of Si", "height_over_the_boundary_A": -2.1, "neighbours": "4 Si at 2.08 to 2.10 Å", "replaces_atom": 73, "counts_as_the_interface": true, "energy_eV": {"r2SCAN": 0.1}, "band_offset_shift_eV": {"r2SCAN": null}}, {"relaxed_in": "r2SCAN", "place": "the first atomic layer of Si", "sort": "in place of Si", "height_over_the_boundary_A": -0.7, "neighbours": "2 Si at 2.09 Å and 2 Ge at 2.13 Å", "replaces_atom": 77, "counts_as_the_interface": true, "energy_eV": {"r2SCAN": 0.11}, "band_offset_shift_eV": {"r2SCAN": null}}, {"relaxed_in": "r2SCAN", "place": "the first atomic layer of Ge", "sort": "in place of Ge", "height_over_the_boundary_A": 0.7, "neighbours": "2 Si at 2.08 Å and 2 Ge at 2.13 Å", "replaces_atom": 81, "counts_as_the_interface": true, "energy_eV": {"r2SCAN": 0.0, "HSE06": 0.0}, "band_offset_shift_eV": {"r2SCAN": null, "HSE06": null}}, {"relaxed_in": "r2SCAN", "place": "the second atomic layer of Ge", "sort": "in place of Ge", "height_over_the_boundary_A": 2.2, "neighbours": "4 Ge at 2.12 to 2.13 Å", "replaces_atom": 85, "counts_as_the_interface": true, "energy_eV": {"r2SCAN": 0.04, "HSE06": 0.04}, "band_offset_shift_eV": {"r2SCAN": null, "HSE06": null}}, {"relaxed_in": "r2SCAN", "place": "the interior of Ge", "sort": "in place of Ge", "height_over_the_boundary_A": 13.8, "neighbours": "4 Ge at 2.12 Å", "replaces_atom": 117, "counts_as_the_interface": false, "energy_eV": {"r2SCAN": -0.11, "HSE06": -0.13}}], "change_in_an_electrons_potential_energy": {"about": "In r²SCAN, with the dopant on that lowest site: the median over the other atoms in slices of 4 Å, against the deep atoms of Si.", "height_over_the_boundary_A": [-26, -22, -18, -14, -10, -6, -2, 2, 7, 10, 14, 18, 22, 25, 28], "eV": [-0.23, -0.17, -0.09, -0.02, 0.07, 0.14, 0.29, 0.15, -0.14, -0.28, -0.34, -0.35, -0.33, -0.29, -0.26]}, "why_null": ["For r²SCAN's shift, HSE06's shift, the lower density's shift and a shift in sites: the doped cell has a partly filled band or bent bands, so that the shift depends on where it's read."], "structures": {"about": "Cartesian positions in Å, both relaxed in r²SCAN. The doped one has the lowest site at the interface, and began from PET-MAD's relaxed structure. Atoms count from 1.", "cell": [[7.6995, 0.0, 0.0], [0.0, 7.6995, 0.0], [0.0, 0.0, 56.3538]], "boundary_z": 27.24, "clean": ["Si -0.001 0.001 0.698", "Si -0.001 3.850 0.698", "Si 3.849 0.000 0.698", "Si 3.849 3.850 0.699", "Si 1.924 0.000 2.054", "Si 1.924 3.850 2.054", "Si 5.774 0.000 2.054", "Si 5.774 3.850 2.054", "Si 1.924 1.925 3.415", "Si 1.924 5.775 3.416", "Si 5.774 1.925 3.415", "Si 5.774 5.775 3.416", "Si -0.001 1.925 4.776", "Si -0.001 5.775 4.776", "Si 3.849 1.925 4.776", "Si 3.849 5.775 4.776", "Si -0.001 0.000 6.136", "Si -0.001 3.850 6.136", "Si 3.849 0.000 6.137", "Si 3.849 3.850 6.136", "Si 1.924 0.000 7.497", "Si 1.924 3.850 7.497", "Si 5.774 0.001 7.497", "Si 5.774 3.850 7.497", "Si 1.924 1.925 8.858", "Si 1.924 5.775 8.857", "Si 5.774 1.926 8.857", "Si 5.774 5.775 8.857", "Si -0.001 1.925 10.218", "Si -0.001 5.775 10.218", "Si 3.849 1.925 10.218", "Si 3.849 5.775 10.218", "Si -0.001 0.000 11.578", "Si -0.001 3.850 11.578", "Si 3.849 0.000 11.578", "Si 3.849 3.850 11.578", "Si 1.924 0.000 12.939", "Si 1.924 3.850 12.939", "Si 5.774 0.000 12.939", "Si 5.774 3.850 12.939", "Si 1.924 1.925 14.299", "Si 1.924 5.775 14.299", "Si 5.774 1.925 14.299", "Si 5.774 5.775 14.299", "Si -0.001 1.925 15.660", "Si -0.001 5.774 15.660", "Si 3.849 1.925 15.660", "Si 3.849 5.775 15.660", "Si -0.001 0.000 17.020", "Si -0.001 3.850 17.020", "Si 3.849 0.000 17.020", "Si 3.849 3.850 17.020", "Si 1.924 0.000 18.381", "Si 1.924 3.850 18.381", "Si 5.774 0.000 18.381", "Si 5.774 3.850 18.381", "Si 1.925 1.925 19.741", "Si 1.924 5.775 19.741", "Si 5.774 1.925 19.741", "Si 5.774 5.775 19.741", "Si 0.000 1.924 21.102", "Si -0.001 5.774 21.102", "Si 3.850 1.924 21.102", "Si 3.849 5.774 21.101", "Si -0.001 -0.001 22.462", "Si -0.001 3.849 22.462", "Si 3.849 -0.001 22.462", "Si 3.849 3.849 22.462", "Si 1.924 -0.001 23.822", "Si 1.924 3.849 23.823", "Si 5.773 0.000 23.822", "Si 5.774 3.849 23.823", "Si 1.924 1.924 25.184", "Si 1.925 5.774 25.184", "Si 5.774 1.924 25.184", "Si 5.774 5.774 25.184", "Si -0.001 1.924 26.540", "Si 0.000 5.774 26.540", "Si 3.849 1.924 26.540", "Si 3.849 5.774 26.540", "Ge -0.002 -0.001 27.943", "Ge -0.001 3.849 27.943", "Ge 3.848 -0.001 27.943", "Ge 3.849 3.849 27.943", "Ge 1.923 0.000 29.405", "Ge 1.924 3.849 29.405", "Ge 5.773 -0.001 29.405", "Ge 5.774 3.850 29.404", "Ge 1.925 1.925 30.861", "Ge 1.925 5.774 30.861", "Ge 5.775 1.925 30.861", "Ge 5.775 5.774 30.861", "Ge 0.000 1.925 32.319", "Ge 0.000 5.775 32.319", "Ge 3.850 1.925 32.318", "Ge 3.850 5.774 32.319", "Ge -0.001 0.000 33.777", "Ge -0.001 3.850 33.777", "Ge 3.849 0.000 33.776", "Ge 3.848 3.849 33.777", "Ge 1.924 0.001 35.235", "Ge 1.924 3.850 35.235", "Ge 5.774 0.000 35.235", "Ge 5.774 3.850 35.235", "Ge 1.925 1.925 36.694", "Ge 1.924 5.775 36.692", "Ge 5.775 1.925 36.693", "Ge 5.774 5.775 36.693", "Ge 0.000 1.924 38.151", "Ge -0.001 5.775 38.151", "Ge 3.850 1.926 38.151", "Ge 3.849 5.775 38.151", "Ge 0.000 0.000 39.610", "Ge -0.001 3.850 39.609", "Ge 3.849 0.001 39.609", "Ge 3.849 3.851 39.609", "Ge 1.925 0.001 41.067", "Ge 1.924 3.851 41.067", "Ge 5.774 0.000 41.067", "Ge 5.774 3.850 41.067", "Ge 1.924 1.926 42.525", "Ge 1.924 5.775 42.525", "Ge 5.774 1.925 42.525", "Ge 5.774 5.774 42.526", "Ge -0.001 1.926 43.983", "Ge -0.001 5.775 43.983", "Ge 3.849 1.925 43.983", "Ge 3.849 5.775 43.983", "Ge 0.000 0.001 45.441", "Ge 0.000 3.850 45.441", "Ge 3.850 0.000 45.441", "Ge 3.850 3.850 45.442", "Ge 1.925 0.000 46.899", "Ge 1.925 3.849 46.899", "Ge 5.775 0.001 46.899", "Ge 5.775 3.851 46.900", "Ge 1.924 1.925 48.357", "Ge 1.924 5.774 48.357", "Ge 5.773 1.926 48.357", "Ge 5.774 5.776 48.357", "Ge -0.001 1.925 49.815", "Ge 0.000 5.775 49.816", "Ge 3.849 1.925 49.816", "Ge 3.849 5.775 49.815", "Ge 0.000 0.001 51.274", "Ge 0.000 3.850 51.273", "Ge 3.850 0.000 51.273", "Ge 3.850 3.851 51.273", "Ge 1.925 0.001 52.732", "Ge 1.925 3.850 52.731", "Ge 5.775 0.000 52.731", "Ge 5.775 3.850 52.731", "Ge 1.924 1.926 54.187", "Ge 1.924 5.775 54.187", "Ge 5.774 1.925 54.187", "Ge 5.774 5.775 54.187", "Ge -0.001 1.925 55.649", "Ge -0.001 5.775 55.649", "Ge 3.849 1.925 55.649", "Ge 3.849 5.775 55.649"], "doped": ["Si 0.016 0.011 0.591", "Si 0.016 3.861 0.591", "Si 3.866 0.011 0.591", "Si 3.866 3.861 0.591", "Si 1.941 0.011 1.952", "Si 1.941 3.861 1.952", "Si 5.791 0.011 1.952", "Si 5.791 3.861 1.952", "Si 1.941 1.936 3.318", "Si 1.941 5.786 3.318", "Si 5.791 1.936 3.318", "Si 5.791 5.786 3.318", "Si 0.016 1.936 4.683", "Si 0.016 5.786 4.683", "Si 3.866 1.936 4.683", "Si 3.866 5.786 4.683", "Si 0.016 0.011 6.048", "Si 0.016 3.861 6.048", "Si 3.866 0.011 6.048", "Si 3.866 3.861 6.047", "Si 1.941 0.011 7.413", "Si 1.941 3.861 7.412", "Si 5.791 0.011 7.413", "Si 5.791 3.861 7.412", "Si 1.941 1.936 8.777", "Si 1.941 5.785 8.777", "Si 5.790 1.936 8.777", "Si 5.790 5.785 8.777", "Si 0.016 1.936 10.141", "Si 0.016 5.785 10.141", "Si 3.866 1.937 10.143", "Si 3.866 5.785 10.143", "Si 0.016 0.011 11.505", "Si 0.016 3.861 11.507", "Si 3.866 0.011 11.506", "Si 3.866 3.861 11.509", "Si 1.940 0.011 12.870", "Si 1.940 3.861 12.873", "Si 5.791 0.011 12.870", "Si 5.792 3.861 12.873", "Si 1.940 1.934 14.236", "Si 1.940 5.787 14.237", "Si 5.792 1.934 14.237", "Si 5.792 5.787 14.237", "Si 0.016 1.933 15.604", "Si 0.016 5.789 15.604", "Si 3.866 1.935 15.599", "Si 3.866 5.787 15.599", "Si 0.017 0.011 16.977", "Si 0.016 3.861 16.964", "Si 3.866 0.011 16.965", "Si 3.866 3.861 16.960", "Si 1.948 0.011 18.338", "Si 1.943 3.860 18.325", "Si 5.785 0.011 18.338", "Si 5.789 3.861 18.325", "Si 1.948 1.942 19.697", "Si 1.948 5.778 19.697", "Si 5.785 1.943 19.697", "Si 5.785 5.779 19.696", "Si 0.016 1.939 21.048", "Si 0.016 5.782 21.048", "Si 3.866 1.952 21.075", "Si 3.866 5.768 21.074", "Si 0.017 0.011 22.401", "Si 0.016 3.860 22.413", "Si 3.866 0.010 22.407", "Si 3.867 3.860 22.479", "Si 1.940 0.011 23.760", "Si 1.905 3.861 23.818", "Si 5.792 0.010 23.760", "Si 5.828 3.860 23.818", "Si 1.892 1.909 25.152", "Si 1.892 5.812 25.152", "Si 5.841 1.907 25.152", "Si 5.841 5.812 25.152", "Si 0.016 1.720 26.598", "Si 0.017 5.999 26.598", "Si 3.866 1.918 26.424", "Si 3.866 5.802 26.424", "B 0.017 0.010 27.783", "Ge 0.016 3.859 27.766", "Ge 3.866 0.010 27.842", "Ge 3.866 3.860 27.808", "Ge 1.725 0.010 29.051", "Ge 1.923 3.860 29.248", "Ge 6.007 0.010 29.050", "Ge 5.809 3.860 29.248", "Ge 1.911 1.874 30.620", "Ge 1.911 5.845 30.620", "Ge 5.821 1.874 30.620", "Ge 5.821 5.846 30.620", "Ge 0.016 1.934 32.118", "Ge 0.016 5.785 32.118", "Ge 3.866 1.889 32.053", "Ge 3.866 5.830 32.053", "Ge 0.016 0.010 33.583", "Ge 0.016 3.859 33.579", "Ge 3.866 0.010 33.577", "Ge 3.866 3.860 33.490", "Ge 1.942 0.010 35.041", "Ge 1.964 3.860 35.007", "Ge 5.789 0.010 35.041", "Ge 5.768 3.860 35.007", "Ge 1.950 1.944 36.493", "Ge 1.950 5.776 36.492", "Ge 5.783 1.944 36.492", "Ge 5.783 5.776 36.493", "Ge 0.016 1.945 37.950", "Ge 0.016 5.775 37.950", "Ge 3.866 1.937 37.966", "Ge 3.866 5.783 37.966", "Ge 0.017 0.010 39.408", "Ge 0.017 3.860 39.427", "Ge 3.866 0.010 39.427", "Ge 3.866 3.860 39.431", "Ge 1.937 0.011 40.884", "Ge 1.940 3.860 40.892", "Ge 5.796 0.011 40.884", "Ge 5.792 3.861 40.892", "Ge 1.940 1.933 42.352", "Ge 1.940 5.787 42.352", "Ge 5.793 1.933 42.352", "Ge 5.793 5.787 42.352", "Ge 0.017 1.935 43.819", "Ge 0.017 5.786 43.819", "Ge 3.867 1.934 43.815", "Ge 3.866 5.788 43.815", "Ge 0.017 0.011 45.284", "Ge 0.017 3.861 45.282", "Ge 3.867 0.011 45.282", "Ge 3.867 3.861 45.278", "Ge 1.942 0.011 46.748", "Ge 1.943 3.861 46.746", "Ge 5.791 0.011 46.748", "Ge 5.790 3.861 46.746", "Ge 1.942 1.937 48.212", "Ge 1.942 5.785 48.212", "Ge 5.791 1.937 48.212", "Ge 5.791 5.785 48.212", "Ge 0.017 1.937 49.677", "Ge 0.017 5.786 49.677", "Ge 3.866 1.936 49.678", "Ge 3.866 5.786 49.677", "Ge 0.017 0.011 51.141", "Ge 0.017 3.861 51.142", "Ge 3.866 0.011 51.142", "Ge 3.866 3.861 51.142", "Ge 1.941 0.011 52.606", "Ge 1.941 3.861 52.607", "Ge 5.791 0.011 52.606", "Ge 5.791 3.861 52.607", "Ge 1.941 1.936 54.069", "Ge 1.941 5.786 54.069", "Ge 5.791 1.936 54.069", "Ge 5.791 5.786 54.069", "Ge 0.016 1.936 55.537", "Ge 0.016 5.786 55.537", "Ge 3.866 1.936 55.537", "Ge 3.866 5.786 55.537"]}, "notes_on_the_results": {"warnings": ["In r²SCAN B lies lower inside Ge than on any site that was found at the interface."]}, "run_times": ["r²SCAN relaxation in our DFT code, 21 runs (160 atoms): 106 to 414 s each on 16 vCPUs (AMD EPYC).", "search of the dopant's sites with the learned potential PET-MAD (160 atoms): 352 s on 16 vCPUs (Intel Xeon).", "r²SCAN single point in our DFT code, 20 runs (2 to 160 atoms): 4 to 317 s each on 16 vCPUs (AMD EPYC).", "r²SCAN single point in our DFT code, 13 runs (160 to 320 atoms): 180 to 447 s each on 32 vCPUs (AMD EPYC).", "HSE06 single point in our DFT code, 10 runs (160 atoms): 76 to 279 s each on 32 vCPUs (AMD EPYC).", "HSE06 single point in our DFT code, 2 runs (2 atoms): 7 to 8 s each on 16 vCPUs (AMD EPYC).", "r²SCAN relaxation in our DFT code, 4 runs (320 atoms): 99 to 281 s each on 32 vCPUs (AMD EPYC).", "r²SCAN band edges of a bulk crystal in our DFT code, 4 runs (2 atoms): 4 to 6 s each on 16 vCPUs (AMD EPYC).", "HSE06 band edges of a bulk crystal in our DFT code, 2 runs (2 atoms): 6 to 8 s each on 16 vCPUs (AMD EPYC)."]}